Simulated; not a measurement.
{"formula": "TiGe2O6", "space_group": "C2/c", "property": "surface energy and band edges", "of": {"face": "(1 1 -1)", "termination": "O, with Ge at 0.41 Å beneath it as cut"}, "method": {"name": "r²SCAN on a slab, with HSE06 for the band edges that are marked so", "program": "dft", "known_error": "In our tests on ten faces, ionisation energies were on average 0.4 eV off in HSE06 and 0.8 in r²SCAN, and up to 1.1 and 1.7 too low (MgO), and seven faces' affinities 0.3 and 0.4 eV off on average, and up to 0.9 and 1.2; the surface energy is untested."}, "notes": ["The cut parts groups that share a corner in the crystal, and leaves the bridging O on only one of them. Such a face may bond again in a way that wasn't found, and lie much lower.", "The band edges are the crystal's own, and leave out the face's states in the gap.", "The cut breaks 4.0 Ge–O (1.73 Å) and 4.0 Ti–O (2.10 Å) bonds per nm², for the two new faces together.", "The slab is bare and stoichiometric. A learned potential (PET-OMat) chose its cut and starting positions, from which r²SCAN relaxed it, with its middle held. A reconstruction may have been missed.", "The remaining notes are on the crystal's structure and ground state.", "In a wide-gap oxide of Ti, V, Nb, Ta, Mo or W, the gap in r²SCAN is typically 0 to 15% below the measured edge of absorption, by our tests."], "caution": "Some of these results are doubtful; see the notes after them.", "structure": {"cell": {"a": 9.968, "b": 8.891, "c": 5.554, "beta": 109.84}, "sites": [["Ti", "4e", 0, 0.1019, 0.25], ["Ge", "8f", 0.2049, 0.4139, 0.2571], ["O", "8f", 0.1076, 0.0681, 0.6252], ["O", "8f", 0.1345, 0.4768, 0.9442], ["O", "8f", 0.1418, 0.23, 0.2447]], "relaxed_in": "r²SCAN", "starting_structure": "a calculated one from the Materials Project", "slab": {"atoms": 90, "thickness_A": 23.1, "surface_cell": {"a": 6.68, "b": 7.53, "gamma": 94.9}}}, "values": {"surface_energy_J_per_m2": 0.88, "ionisation_energy_eV": 8.53, "electron_affinity_eV": 4.73, "ionisation_energy_hse06_eV": 9.4, "electron_affinity_hse06_eV": 4.28, "gap_at_face_eV": 3.46, "filled_surface_states_above_valence_top_eV": 0.35, "tensile_surface_stress_averaged_over_directions_N_per_m": 0.2, "outer_atoms_move_out_from_slab_middle_A": {"O": -0.12}}, "ground_state": {"method": "r²SCAN", "program": "dft", "energy_above_hull_meV_per_atom": 51, "magnetic_order": "none"}, "notes_on_the_results": {"notes": ["Relaxing forms new Ge–O bonds of 1.82 Å in place of severed ones.", "It moves O atoms by up to 1.3 Å, so the values are of a face that has rearranged, and may no longer end as it was cut.", "The remaining notes are on the crystal's structure and ground state.", "The crystal's relaxation began in space group P2_1/c with 36 atoms in the primitive cell, and ended within 0.03 Å of the higher symmetry of space group C2/c."]}, "run_times": {"this_property": ["The learned potential PET-OMat, first guess at the structure, which DFT may not use (18 atoms): 11 s on 4 vCPUs (AMD EPYC).", "The learned potential PET-OMat, screening and relaxations of candidate slabs, 4 runs: from 2.6 min (at most 128 atoms, 1 face) to 14 min (at most 128 atoms, 13 faces) on 16 vCPUs, summing to 29 min.", "r²SCAN relaxation in a fixed cell, 8 runs (cell with vacuum): from 12 s (36 atoms, 9 k-points, 6 steps) to 84 s (54 atoms, 9 k-points, 8 steps) on 16 vCPUs, summing to 6.7 min.", "r²SCAN single point, 12 runs (cell with vacuum): from 14 s (54 atoms, 4 k-points) to 78 s (90 atoms, 12 k-points) on 16 vCPUs, summing to 6.3 min.", "r²SCAN single point, 4 runs: from 16 s (18 atoms, 54 k-points) to 34 s (36 atoms, 6 k-points, cell with vacuum) on 4 vCPUs (Intel Xeon), summing to 85 s.", "r²SCAN single point with band energies, 4 runs (cell with vacuum): from 53 s (54 atoms, 12 k-points, bands at 29 k-points) to 2.1 min (90 atoms, 12 k-points, bands at 22 k-points) on 16 vCPUs (Intel Xeon), summing to 6.0 min.", "r²SCAN single point with band energies, 2 runs (18 atoms, bands at 1 k-point): 16 s (30 k-points) and 17 s (36 k-points) on 4 vCPUs (Intel Xeon).", "HSE06 single point with band energies (18 atoms, 30 k-points, bands at 3 k-points): 34 s on 16 vCPUs (Intel Xeon).", "HSE06 single point, 4 runs (cell with vacuum): from 31 s (36 atoms, 6 k-points) to 2.4 min (54 atoms, 6 k-points) on 16 vCPUs, summing to 5.3 min.", "Together these used 14 vCPU-hours.", "These runs were for 4 cuts of its faces together."]}}